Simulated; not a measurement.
{"material": "GaSb/Zn₀.₉₃₇₅Mg₀.₀₆₂₅Te on GaSb(110)", "family": "junctions between semiconductors of different families", "design": {"substrate": "GaSb", "face": "110", "first": "GaSb", "second": "Zn0.9375Mg0.0625Te"}, "junction": "GaSb/Zn₀.₉₃₇₅Mg₀.₀₆₂₅Te on GaSb(110)", "substrate": "GaSb", "face": "110", "method": "VASP. Each layer is strained to the substrate's lattice and relaxed in r²SCAN+rVV10. Its band edges are HSE06's, plus the shift that spin–orbit coupling gives the valence edge in r²SCAN. A superlattice of the two, relaxed in r²SCAN, lines them up. An alloy's conduction edge is the centre of its lowest unfolded valley. Its valence edge comes from the centre of its cell's three top levels, split again by the standard three-band formula, with its parents' calculated splitting under this strain and the cell's own strength of spin–orbit coupling.", "check_against_measurements": {"summary": "Against 14 measured junctions between families, the barrier for holes missed by 0.38 eV on average and by up to 0.75. Ten have germanium or its tin alloy as one side, six of them from one laboratory, and all ten steps came out too large in size. Only two join a III–V to a II–VI, and both came out about 0.2 eV too small. The other two, with silicon and copper chloride, came out 0.6 eV too small, and silicon-rich layers were left out of these rules after that was seen. Ten were measured on (001), where the offset depends on the interface's make-up, and all were calculated on (110). Barriers for electrons missed by 0.34 on average, their changes were no better than predicting none, and the gaps weren't scored.", "properties": {"barrier for holes": {"bar": "missed, with values 0.38 eV off on average against a bar of 0.34, though its error in a change is 0.17 where predicting no change has 0.49", "least_change_taken_as_resolved": "0.65 eV"}}, "failed": {"barrier for electrons": "an error in a change of 0.34 eV, against a bar of 0.17 and 0.33 for predicting no change"}}, "limits": "The atoms are at rest and the interfaces abrupt. Each layer is taken as coherent and uniform, whether or not it could be grown so. This method's gaps are mostly too small, by up to about 0.3 eV in cubic III–V compounds, 0.5 in cubic II–VI ones and 0.9 in ZnO, so it can close a narrow gap that is really open. Real interfaces between families mix and dope each other, which is left out. Against the centre of the top levels in cells of 256 atoms, in r²SCAN without spin–orbit coupling, an alloy's valence edge was mostly within 0.04 eV, but up to 0.12 too low in alloys of very unlike anions, whose highest, partly localised level lay up to 0.18 above it. The small cell also mixes the valleys, so the conduction edge can lie 0.3 eV above the cell's lowest level, and is then uncertain by about 0.1.", "definition": "A barrier is the step in energy that a carrier meets in passing from the first layer into the second, as the mean of the superlattice's two interfaces. For electrons it is the second layer's conduction edge less the first's, and for holes the first layer's valence edge less the second's.", "barriers_eV": {"HSE06": {"electrons": 0.548, "holes": 0.905}, "HSE06 with spin–orbit coupling": {"electrons": 0.548, "holes": 0.852}}, "alignment_as_calculated": "of type I, with both carriers in the first layer, though its smaller barrier is near enough to zero for the method's error to change the type", "first_layer": {"material": "GaSb", "cell": "four atoms", "unstrained_a_by_Vegards_law_A": 6.109, "mean_strain_in_plane_percent": 0.0, "strain_along_growth_axis_percent": 0.0, "mean_tensile_stress_in_plane_GPa": -0.1, "mean_bond_lengths_A": {"Ga–Sb": 2.645}, "band_gap_eV": {"HSE06": 0.815, "HSE06 with spin–orbit coupling": 0.593}, "HSE06_valleys_above_conduction_edge_eV": {"Γ": [-0.0], "L": [0.19, 0.19, 0.19, 0.19], "Δ": [0.55, 0.55, 0.55], "X": [0.6, 0.6, 0.6]}, "r2SCAN_splitting_of_top_two_valence_bands_eV": 0.0, "structure_before_relaxing": {"cell_A": [[4.32, 0.0, 0.0], [0.0, 6.109, 0.0], [0.0, 0.0, 4.32]], "symbols": ["Ga", "Sb", "Ga", "Sb"], "positions_A": [[0.0, 0.0, 1.08], [0.0, 1.527, 3.24], [2.16, 3.054, 3.24], [2.16, 4.582, 1.08]]}, "structure_after_relaxing": {"cell_A": [[4.32, 0.0, 0.0], [0.0, 6.109, 0.0], [0.0, 0.0, 4.32]], "symbols": ["Ga", "Sb", "Ga", "Sb"], "positions_A": [[0.0, 0.0, 1.08], [0.0, 1.527, 3.24], [2.16, 3.054, 3.24], [2.16, 4.582, 1.08]]}}, "second_layer": {"material": "Zn0.9375Mg0.0625Te", "cell": "one special quasirandom structure of 32 atoms", "unstrained_a_by_Vegards_law_A": 6.11, "mean_strain_in_plane_percent": -0.02, "strain_along_growth_axis_percent": -0.0, "mean_tensile_stress_in_plane_GPa": -0.0, "mean_bond_lengths_A": {"Mg–Te": 2.742, "Zn–Te": 2.639}, "band_gap_eV": {"HSE06": 2.268, "HSE06 with spin–orbit coupling": 1.993}, "HSE06_valleys_above_conduction_edge_eV": {"Γ": [0.0], "L": [0.44, 0.43, 0.43, 0.43], "Δ": [0.72, 0.72, 0.72], "X": [0.79, 0.79, 0.79]}, "splitting_of_top_two_valence_bands_from_its_parents_under_this_strain_eV": 0.001, "small_cells_own_highest_level_above_the_valence_edge_eV": 0.0, "structure_before_relaxing": {"cell_A": [[8.639, 0.0, 0.0], [0.0, 12.218, 0.0], [0.0, 0.0, 8.642]], "symbols": ["Zn", "Te", "Zn", "Te", "Zn", "Te", "Zn", "Te", "Zn", "Te", "Zn", "Te", "Zn", "Te", "Zn", "Te", "Zn", "Te", "Zn", "Te", "Zn", "Te", "Zn", "Te", "Zn", "Te", "Zn", "Te", "Zn", "Te", "Mg", "Te"], "positions_A": [[0.0, 0.0, 1.08], [0.0, 1.527, 3.241], [2.16, 3.054, 3.241], [2.16, 4.582, 1.08], [0.0, 0.0, 5.401], [0.0, 1.527, 7.561], [2.16, 3.054, 7.561], [2.16, 4.582, 5.401], [0.0, 6.109, 1.08], [0.0, 7.636, 3.241], [2.16, 9.164, 3.241], [2.16, 10.691, 1.08], [0.0, 6.109, 5.401], [0.0, 7.636, 7.561], [2.16, 9.164, 7.561], [2.16, 10.691, 5.401], [4.32, 0.0, 1.08], [4.32, 1.527, 3.241], [6.48, 3.054, 3.241], [6.48, 4.582, 1.08], [4.32, 0.0, 5.401], [4.32, 1.527, 7.561], [6.48, 3.054, 7.561], [6.48, 4.582, 5.401], [4.32, 6.109, 1.08], [4.32, 7.636, 3.241], [6.48, 9.164, 3.241], [6.48, 10.691, 1.08], [4.32, 6.109, 5.401], [4.32, 7.636, 7.561], [6.48, 9.164, 7.561], [6.48, 10.691, 5.401]]}, "structure_after_relaxing": {"cell_A": [[8.639, 0.0, 0.0], [0.0, 12.218, 0.0], [0.0, 0.0, 8.641]], "symbols": ["Zn", "Te", "Zn", "Te", "Zn", "Te", "Zn", "Te", "Zn", "Te", "Zn", "Te", "Zn", "Te", "Zn", "Te", "Zn", "Te", "Zn", "Te", "Zn", "Te", "Zn", "Te", "Zn", "Te", "Zn", "Te", "Zn", "Te", "Mg", "Te"], "positions_A": [[0.022, 0.02, 1.082], [0.011, 1.545, 3.233], [2.16, 3.052, 3.244], [2.16, 4.56, 1.093], [0.024, 0.025, 5.383], [0.003, 1.531, 7.556], [2.161, 3.053, 7.566], [2.16, 4.557, 5.393], [0.016, 6.087, 1.101], [0.0, 7.637, 3.243], [2.161, 9.162, 3.246], [2.161, 10.687, 1.081], [0.018, 6.087, 5.385], [0.061, 7.569, 7.562], [2.158, 9.154, 7.567], [2.161, 10.688, 5.406], [4.299, 0.021, 1.082], [4.31, 1.547, 3.233], [6.481, 3.054, 3.246], [6.481, 4.579, 1.086], [4.297, 0.026, 5.382], [4.319, 1.532, 7.556], [6.481, 3.057, 7.565], [6.481, 4.58, 5.401], [4.305, 6.085, 1.103], [4.321, 7.636, 3.243], [6.48, 9.168, 3.242], [6.48, 10.76, 1.147], [4.303, 6.084, 5.384], [4.25, 7.564, 7.563], [6.47, 9.175, 7.552], [6.48, 10.769, 5.325]]}}, "superlattice_before_relaxing": {"cell_A": [[8.639, 0.0, 0.0], [0.0, 12.218, 0.0], [0.0, 0.0, 34.56]], "symbols": ["Ga", "Sb", "Ga", "Sb", "Ga", "Sb", "Ga", "Sb", "Ga", "Sb", "Ga", "Sb", "Ga", "Sb", "Ga", "Sb", "Ga", "Sb", "Ga", "Sb", "Ga", "Sb", "Ga", "Sb", "Ga", "Sb", "Ga", "Sb", "Ga", "Sb", "Ga", "Sb", "Ga", "Sb", "Ga", "Sb", "Ga", "Sb", "Ga", "Sb", "Ga", "Sb", "Ga", "Sb", "Ga", "Sb", "Ga", "Sb", "Ga", "Sb", "Ga", "Sb", "Ga", "Sb", "Ga", "Sb", "Ga", "Sb", "Ga", "Sb", "Ga", "Sb", "Ga", "Sb", "Zn", "Te", "Zn", "Te", "Zn", "Te", "Zn", "Te", "Zn", "Te", "Zn", "Te", "Zn", "Te", "Zn", "Te", "Zn", "Te", "Zn", "Te", "Zn", "Te", "Zn", "Te", "Zn", "Te", "Zn", "Te", "Zn", "Te", "Mg", "Te", "Zn", "Te", "Zn", "Te", "Zn", "Te", "Zn", "Te", "Zn", "Te", "Zn", "Te", "Zn", "Te", "Zn", "Te", "Zn", "Te", "Zn", "Te", "Zn", "Te", "Zn", "Te", "Zn", "Te", "Zn", "Te", "Zn", "Te", "Mg", "Te"], "positions_A": [[0.0, -0.0, 1.08], [0.0, 1.527, 3.24], [2.16, 3.054, 3.24], [2.16, 4.582, 1.08], [0.0, -0.0, 5.4], [0.0, 1.527, 7.56], [2.16, 3.054, 7.56], [2.16, 4.582, 5.4], [0.0, -0.0, 9.719], [0.0, 1.527, 11.879], [2.16, 3.054, 11.879], [2.16, 4.582, 9.719], [0.0, -0.0, 14.039], [0.0, 1.527, 16.199], [2.16, 3.054, 16.199], [2.16, 4.582, 14.039], [0.0, 6.109, 1.08], [0.0, 7.636, 3.24], [2.16, 9.164, 3.24], [2.16, 10.691, 1.08], [0.0, 6.109, 5.4], [0.0, 7.636, 7.56], [2.16, 9.164, 7.56], [2.16, 10.691, 5.4], [0.0, 6.109, 9.719], [0.0, 7.636, 11.879], [2.16, 9.164, 11.879], [2.16, 10.691, 9.719], [0.0, 6.109, 14.039], [0.0, 7.636, 16.199], [2.16, 9.164, 16.199], [2.16, 10.691, 14.039], [4.32, -0.0, 1.08], [4.32, 1.527, 3.24], [6.48, 3.054, 3.24], [6.48, 4.582, 1.08], [4.32, -0.0, 5.4], [4.32, 1.527, 7.56], [6.48, 3.054, 7.56], [6.48, 4.582, 5.4], [4.32, -0.0, 9.719], [4.32, 1.527, 11.879], [6.48, 3.054, 11.879], [6.48, 4.582, 9.719], [4.32, -0.0, 14.039], [4.32, 1.527, 16.199], [6.48, 3.054, 16.199], [6.48, 4.582, 14.039], [4.32, 6.109, 1.08], [4.32, 7.636, 3.24], [6.48, 9.164, 3.24], [6.48, 10.691, 1.08], [4.32, 6.109, 5.4], [4.32, 7.636, 7.56], [6.48, 9.164, 7.56], [6.48, 10.691, 5.4], [4.32, 6.109, 9.719], [4.32, 7.636, 11.879], [6.48, 9.164, 11.879], [6.48, 10.691, 9.719], [4.32, 6.109, 14.039], [4.32, 7.636, 16.199], [6.48, 9.164, 16.199], [6.48, 10.691, 14.039], [0.022, 0.02, 18.361], [0.011, 1.545, 20.512], [2.16, 3.052, 20.522], [2.16, 4.56, 18.372], [0.024, 0.025, 22.661], [0.003, 1.531, 24.835], [2.161, 3.053, 24.845], [2.16, 4.557, 22.672], [0.016, 6.087, 18.38], [0.0, 7.637, 20.522], [2.161, 9.162, 20.525], [2.161, 10.687, 18.36], [0.018, 6.087, 22.664], [0.061, 7.569, 24.841], [2.158, 9.154, 24.846], [2.161, 10.688, 22.685], [4.299, 0.021, 18.361], [4.31, 1.547, 20.512], [6.481, 3.054, 20.525], [6.481, 4.579, 18.365], [4.297, 0.026, 22.661], [4.319, 1.532, 24.835], [6.481, 3.057, 24.844], [6.481, 4.58, 22.68], [4.305, 6.085, 18.382], [4.321, 7.636, 20.522], [6.48, 9.168, 20.52], [6.48, 10.76, 18.426], [4.303, 6.084, 22.663], [4.25, 7.564, 24.842], [6.47, 9.175, 24.831], [6.48, 10.769, 22.604], [0.022, 0.02, 27.001], [0.011, 1.545, 29.153], [2.16, 3.052, 29.163], [2.16, 4.56, 27.013], [0.024, 0.025, 31.302], [0.003, 1.531, 33.475], [2.161, 3.053, 33.486], [2.16, 4.557, 31.312], [0.016, 6.087, 27.02], [0.0, 7.637, 29.162], [2.161, 9.162, 29.166], [2.161, 10.687, 27.001], [0.018, 6.087, 31.305], [0.061, 7.569, 33.482], [2.158, 9.154, 33.486], [2.161, 10.688, 31.325], [4.299, 0.021, 27.002], [4.31, 1.547, 29.153], [6.481, 3.054, 29.165], [6.481, 4.579, 27.006], [4.297, 0.026, 31.302], [4.319, 1.532, 33.475], [6.481, 3.057, 33.485], [6.481, 4.58, 31.321], [4.305, 6.085, 27.023], [4.321, 7.636, 29.163], [6.48, 9.168, 29.161], [6.48, 10.76, 27.066], [4.303, 6.084, 31.304], [4.25, 7.564, 33.482], [6.47, 9.175, 33.471], [6.48, 10.769, 31.245]]}, "superlattice_after_relaxing": {"cell_A": [[8.639, 0.0, 0.0], [0.0, 12.218, 0.0], [0.0, 0.0, 34.56]], "symbols": ["Ga", "Sb", "Ga", "Sb", "Ga", "Sb", "Ga", "Sb", "Ga", "Sb", "Ga", "Sb", "Ga", "Sb", "Ga", "Sb", "Ga", "Sb", "Ga", "Sb", "Ga", "Sb", "Ga", "Sb", "Ga", "Sb", "Ga", "Sb", "Ga", "Sb", "Ga", "Sb", "Ga", "Sb", "Ga", "Sb", "Ga", "Sb", "Ga", "Sb", "Ga", "Sb", "Ga", "Sb", "Ga", "Sb", "Ga", "Sb", "Ga", "Sb", "Ga", "Sb", "Ga", "Sb", "Ga", "Sb", "Ga", "Sb", "Ga", "Sb", "Ga", "Sb", "Ga", "Sb", "Zn", "Te", "Zn", "Te", "Zn", "Te", "Zn", "Te", "Zn", "Te", "Zn", "Te", "Zn", "Te", "Zn", "Te", "Zn", "Te", "Zn", "Te", "Zn", "Te", "Zn", "Te", "Zn", "Te", "Zn", "Te", "Zn", "Te", "Mg", "Te", "Zn", "Te", "Zn", "Te", "Zn", "Te", "Zn", "Te", "Zn", "Te", "Zn", "Te", "Zn", "Te", "Zn", "Te", "Zn", "Te", "Zn", "Te", "Zn", "Te", "Zn", "Te", "Zn", "Te", "Zn", "Te", "Zn", "Te", "Mg", "Te"], "positions_A": [[0.005, 0.022, 1.164], [0.005, 1.621, 3.261], [2.159, 3.144, 3.279], [2.16, 4.57, 1.071], [-0.001, 0.072, 5.408], [0.001, 1.607, 7.565], [2.16, 3.136, 7.576], [2.16, 4.675, 5.426], [0.001, 0.083, 9.728], [0.001, 1.607, 11.887], [2.16, 3.133, 11.896], [2.16, 4.66, 9.737], [0.0, 0.092, 14.052], [0.001, 1.551, 16.245], [2.16, 3.057, 16.135], [2.16, 4.67, 14.049], [0.01, 6.082, 1.164], [-0.003, 7.724, 3.237], [2.16, 9.253, 3.231], [2.16, 10.723, 1.042], [-0.003, 6.197, 5.404], [-0.001, 7.717, 7.57], [2.16, 9.243, 7.572], [2.16, 10.763, 5.407], [0.0, 6.187, 9.727], [-0.0, 7.714, 11.886], [2.16, 9.242, 11.895], [2.16, 10.771, 9.733], [0.0, 6.199, 14.053], [-0.001, 7.66, 16.244], [2.16, 9.164, 16.141], [2.16, 10.779, 14.052], [4.315, 0.023, 1.164], [4.314, 1.621, 3.261], [6.479, 3.144, 3.243], [6.479, 4.592, 1.039], [4.321, 0.072, 5.408], [4.319, 1.607, 7.565], [6.48, 3.135, 7.568], [6.479, 4.664, 5.408], [4.318, 0.083, 9.728], [4.319, 1.607, 11.887], [6.48, 3.133, 11.895], [6.48, 4.659, 9.732], [4.32, 0.092, 14.052], [4.32, 1.551, 16.245], [6.48, 3.057, 16.146], [6.48, 4.669, 14.053], [4.31, 6.082, 1.164], [4.323, 7.724, 3.237], [6.479, 9.267, 3.259], [6.479, 10.759, 1.097], [4.322, 6.197, 5.404], [4.321, 7.717, 7.57], [6.479, 9.244, 7.593], [6.479, 10.762, 5.434], [4.319, 6.187, 9.728], [4.32, 7.714, 11.886], [6.48, 9.242, 11.896], [6.48, 10.776, 9.743], [4.32, 6.199, 14.053], [4.322, 7.66, 16.244], [6.48, 9.164, 16.129], [6.48, 10.78, 14.046], [0.004, -0.014, 18.323], [0.006, 1.465, 20.515], [2.16, 2.972, 20.481], [2.161, 4.558, 18.368], [0.022, -0.047, 22.667], [0.0, 1.457, 24.837], [2.16, 2.977, 24.824], [2.16, 4.473, 22.646], [-0.0, 6.106, 18.33], [0.0, 7.561, 20.541], [2.16, 9.078, 20.532], [2.16, 10.647, 18.389], [0.02, 6.005, 22.669], [0.066, 7.496, 24.836], [2.16, 9.084, 24.836], [2.16, 10.62, 22.68], [4.317, -0.014, 18.323], [4.314, 1.465, 20.515], [6.48, 2.973, 20.528], [6.48, 4.547, 18.389], [4.298, -0.047, 22.667], [4.319, 1.457, 24.837], [6.479, 2.983, 24.837], [6.48, 4.506, 22.676], [4.322, 6.106, 18.33], [4.32, 7.561, 20.541], [6.48, 9.078, 20.482], [6.48, 10.653, 18.359], [4.3, 6.005, 22.669], [4.253, 7.495, 24.838], [6.479, 9.094, 24.794], [6.48, 10.693, 22.565], [0.019, -0.056, 27.001], [0.007, 1.47, 29.151], [2.16, 2.973, 29.129], [2.16, 4.487, 26.988], [0.021, -0.06, 31.301], [0.0, 1.488, 33.458], [2.16, 3.043, 33.522], [2.16, 4.47, 31.285], [0.016, 6.014, 27.01], [0.001, 7.562, 29.154], [2.16, 9.09, 29.139], [2.16, 10.617, 26.986], [0.02, 5.994, 31.288], [0.081, 7.518, 33.452], [2.16, 9.163, 33.515], [2.16, 10.613, 31.294], [4.301, -0.056, 27.001], [4.312, 1.47, 29.151], [6.479, 2.982, 29.135], [6.48, 4.511, 26.988], [4.299, -0.06, 31.301], [4.319, 1.488, 33.458], [6.479, 3.045, 33.502], [6.479, 4.504, 31.289], [4.304, 6.014, 27.013], [4.319, 7.562, 29.155], [6.48, 9.092, 29.122], [6.479, 10.679, 27.03], [4.299, 5.994, 31.288], [4.238, 7.518, 33.452], [6.479, 9.108, 33.462], [6.479, 10.681, 31.219]]}, "run_times": ["r²SCAN+rVV10 relaxation of a strained layer in VASP, 2 runs (4 to 32 atoms): 118 to 2,450 s each on 16 vCPUs (AMD EPYC, Intel Xeon).", "r²SCAN and HSE06 levels of a strained layer in VASP, 2 runs (4 to 32 atoms): 167 to 1,361 s each on 16 vCPUs (AMD EPYC, Intel Xeon).", "r²SCAN levels of a strained layer, without and with spin–orbit coupling, in VASP, 2 runs (4 to 32 atoms): 142 to 440 s each on 16 vCPUs (AMD EPYC).", "r²SCAN relaxation of the superlattice in VASP (128 atoms): 4,361 s on 60 vCPUs (AMD EPYC)."]}